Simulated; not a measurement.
{"material": "ScB₂ on Ga₂AsSb(001)", "family": "metallic compounds on III–V and II–VI semiconductors", "design": {"semiconductor": "Ga2AsSb", "face": "(001)", "contact": "ScB2"}, "name": "ScB₂ on Ga₂AsSb(001)", "semiconductor": "Ga2AsSb", "semiconductor_face": "(001)", "contact": "ScB2", "contact_structure": "relaxed from COD 1510831", "contact_space_group": "P6/mmm", "spin": "none, so any magnetic order is left out", "terminating_element": null, "segregated_element": null, "method": "Periodic cells of alternating semiconductor and contact, each with two interfaces and its own orientation of the contact, which takes the strain. The learned potential PET-MAD chose each cell's endings and arrangement. Our DFT code then relaxed all but the semiconductor's middle in r²SCAN (PAW, 480 eV). A barrier joins r²SCAN's Fermi level to the bulk's HSE06 band edges through the electrostatic potential in that middle, with spin–orbit coupling in the valence edge. It and the interface energy are means of the cell's two interfaces. The interface energy is against the bulk semiconductor and the strained contact, whose strain energy is the learned potential's, at the chemical potentials given, which are in the middle of any range that is left free, and against the pure element for any added atoms. That with no reservoir has each cell at the potentials that favour it least, of those that the two crystals allow with the difference between the two mixed elements held as given. A relaxation has settled once its forces are under 0.12 eV/Å and the next step promises under 0.03 eV, or once they are under 0.35 eV/Å and two steps have gained under 0.03 eV.", "check_against_measurements": {"summary": "This method failed its comparison with measurements on such contacts. Against 47 published barriers of cleanly laid contacts on III–V crystals, nearly all pure metals and two on an antimony-covered face, it was 0.30 eV off (root mean square), and 0.19 eV too low on average. The difference between two contacts on one crystal was 0.22 eV off, which is worse than the 0.17 eV of predicting none, though the difference between two semiconductors under one metal did beat that. These compounds, the ordered alloys and interface energies are unchecked. So these values are this method's, and aren't known to be a real contact's.", "properties": {}}, "notes": ["with one cell, the barrier is that of the arrangement found, and another search could give a different one", "arsenic's chemical potential is against its layers as r²SCAN relaxed them, which lie much further apart than in grey arsenic", "every interface is clean and at 0 K; the search lets the outer 3 to 4 Å of each crystal mix, which for a reactive metal can take up most or all of the contact, as that may be only 11 Å thick", "the search is short and can miss the lowest arrangement, and the barriers have no image lowering or band bending", "the k-mesh is shifted to leave out the zone's centre, so states at a band's very edge aren't sampled; a negative barrier means that the Fermi level lies in the band, and its size is rough", "VASP supplied the band edges' small steps from the k-mesh to the true extrema, and the spin–orbit shift", "the two mixed elements' chemical potentials differ as the energies of formation of GaAs and GaSb do, or as nearly as the contact allows", "Ga₂AsSb is an ordered crystal, which stands for the alloy with equal parts", "a parent compound's calculated gap is 0.2 to 0.4 eV too narrow, so this crystal's is probably narrower than the real alloy's"], "caution": "Some of these results are doubtful; see the notes after them.", "electron_barrier_eV": 0.12, "hole_barrier_eV": 0.3, "hse06_band_gap_eV": 0.41, "interface_energy_J_per_m2": 1.08, "interface_energy_with_no_reservoir_J_per_m2": 2.43, "values_are": "means over the cells", "cells_without_a_result": 0, "barrier_standard_error_eV": 0.14, "barrier_standard_error_is": "from the 0.14 eV by which such a contact's cells usually scatter", "chemical_potentials_against_the_elements_eV": {"Ga": -0.2, "As": -0.63, "Sb": -0.2, "Sc": -1.37, "B": -0.69}, "cells": [{"contact_face": "(0001)", "contact_strains_percent": [4.5, -2.4], "area_angstrom2": 104.6, "formula": "As30B96Ga49Sb25Sc60", "electron_barrier_eV": 0.12, "hole_barrier_eV": 0.3, "interface_energy_J_per_m2": 1.08, "rough_electron_barriers_at_the_semiconductors_upper_and_lower_faces_from_the_field_in_its_middle_eV": [-0.02, 0.25], "k_mesh": [4, 2, 1], "largest_force_eV_per_angstrom": 0.093, "relaxation_settled": true, "thickest_mixed_layer_angstrom": 0.0, "contact_atoms": 156, "contact_atoms_over_3.6_angstrom_from_the_semiconductors": 132, "structure_from_the_learned_potential": {"lattice_angstrom": [[4.176, 8.351, 0.0], [-8.351, 8.351, 0.0], [2.733, -3.161, 41.963]], "species": ["B", "B", "B", "B", "B", "B", "B", "B", "B", "B", "B", "B", "B", "B", "B", "B", "B", "B", "B", "B", "B", "B", "B", "B", "Sc", "Sc", "Sc", "Sc", "Sc", "Sc", "Sc", "Sc", "Sc", "Sc", "Sc", "Sc", "As", "As", "As", "As", "As", "As", "Sb", "Ga", "Ga", "Ga", "Ga", "Ga", "Ga", "Sb", "Sb", "Sb", "Sb", "Sb", "Sb", "Ga", "Ga", "Ga", "Ga", "Ga", "Ga", "As", "As", "As", "As", "As", "As", "Ga", "Ga", "Ga", "Ga", "Ga", "Ga", "Sb", "Sb", "Sb", "Sb", "Sb", "Sb", "Ga", "Ga", "Ga", "Ga", "Ga", "Ga", "As", "As", "As", "As", "As", "As", "Ga", "Ga", "Ga", "Ga", "Ga", "Ga", "Sb", "Sb", "Sb", "Sb", "Sb", "Sb", "Ga", "Ga", "Ga", "Ga", "Ga", "Ga", "As", "As", "As", "As", "As", "As", "Ga", "Ga", "Ga", "Ga", "Ga", "Ga", "Sb", "Sb", "Sb", "Sb", "Sb", "Sb", "Ga", "Ga", "Ga", "Ga", "Ga", "Ga", "Ga", "As", "As", "As", "As", "As", "As", "Sc", "Sc", "Sc", "Sc", "Sc", "Sc", "Sc", "Sc", "Sc", "Sc", "Sc", "Sc", "B", "B", "B", "B", "B", "B", "B", "B", "B", "B", "B", "B", "B", "B", "B", "B", "B", "B", "B", "B", "B", "B", "B", "B", "Sc", "Sc", "Sc", "Sc", "Sc", "Sc", "Sc", "Sc", "Sc", "Sc", "Sc", "Sc", "B", "B", "B", "B", "B", "B", "B", "B", "B", "B", "B", "B", "B", "B", "B", "B", "B", "B", "B", "B", "B", "B", "B", "B", "Sc", "Sc", "Sc", "Sc", "Sc", "Sc", "Sc", "Sc", "Sc", "Sc", "Sc", "Sc", "B", "B", "B", "B", "B", "B", "B", "B", "B", "B", "B", "B", "B", "B", "B", "B", "B", "B", "B", "B", "B", "B", "B", "B", "Sc", "Sc", "Sc", "Sc", "Sc", "Sc", "Sc", "Sc", "Sc", "Sc", "Sc", "Sc"], "cartesian_positions_angstrom": [[-4.251, 5.535, -17.162], [0.028, 11.977, -17.154], [-1.092, 5.505, -17.139], [-3.121, 11.982, -17.129], [0.39, 6.423, -17.126], [-0.997, 3.638, -17.125], [-6.232, 11.984, -17.111], [-4.846, 14.766, -17.111], [1.783, 9.216, -17.11], [-2.766, 6.462, -17.115], [-2.86, 8.294, -17.109], [-3.228, 13.856, -17.107], [-5.981, 8.285, -17.096], [-5.886, 6.458, -17.099], [0.298, 8.302, -17.095], [-1.461, 11.052, -17.092], [3.393, 8.304, -17.081], [2.02, 5.476, -17.081], [-2.5, 2.7, -17.084], [0.623, 2.719, -17.071], [-1.351, 9.22, -17.074], [-4.602, 11.066, -17.054], [-7.634, 9.222, -17.048], [-4.483, 9.199, -17.042], [-2.65, 4.597, -15.55], [-1.584, 12.937, -15.54], [-1.191, 7.351, -15.47], [-3.365, 15.705, -15.424], [1.908, 7.297, -15.371], [0.452, 4.601, -15.351], [0.182, 10.179, -15.346], [-6.103, 10.112, -15.333], [-2.96, 10.15, -15.341], [-4.704, 12.908, -15.327], [-0.907, 1.865, -15.309], [-4.352, 7.341, -15.297], [-6.44, 11.982, -13.412], [1.789, 8.85, -13.396], [-2.874, 12.199, -13.322], [-2.365, 8.231, -13.29], [-1.417, 4.106, -13.263], [-6.28, 8.05, -13.174], [-4.219, 4.402, -13.158], [-0.092, 6.462, -12.985], [-4.206, 14.537, -12.961], [-4.288, 6.934, -12.238], [-2.29, 10.276, -11.848], [-6.299, 10.171, -11.826], [-1.989, 2.191, -11.766], [-0.065, 10.519, -10.362], [-4.935, 14.593, -10.344], [0.42, 6.302, -10.298], [-4.268, 10.321, -10.167], [0.025, 2.0, -10.174], [-3.241, 6.323, -9.976], [0.022, 8.43, -8.709], [-4.293, 12.538, -8.757], [-4.224, 4.248, -8.74], [0.022, 4.174, -8.686], [-4.259, 16.59, -8.676], [-4.136, 8.277, -8.554], [-2.148, 12.575, -7.378], [-6.3, 8.274, -7.312], [-6.284, 12.507, -7.259], [2.066, 8.372, -7.254], [-2.096, 4.175, -7.318], [-2.028, 8.409, -7.234], [-2.08, 10.504, -5.917], [-6.274, 6.238, -5.913], [-6.274, 10.389, -5.918], [2.079, 6.264, -5.897], [2.097, 10.471, -5.899], [-2.074, 6.269, -5.917], [0.0, 10.439, -4.326], [-4.176, 6.264, -4.326], [-4.176, 10.439, -4.326], [-4.176, 14.615, -4.326], [0.0, 2.088, -4.326], [0.0, 6.264, -4.326], [-4.176, 4.176, -2.748], [-4.176, 8.351, -2.748], [-4.176, 12.527, -2.748], [0.0, 0.0, -2.748], [0.0, 4.176, -2.748], [0.0, 8.351, -2.748], [-2.088, 12.527, -1.374], [-6.264, 8.351, -1.374], [-6.264, 12.527, -1.374], [2.088, 8.351, -1.374], [-2.088, 4.176, -1.374], [-2.088, 8.351, -1.374], [-2.088, 10.439, 0.0], [-6.264, 6.264, 0.0], [-6.264, 10.439, 0.0], [2.088, 6.264, 0.0], [2.088, 10.439, 0.0], [-2.088, 6.264, 0.0], [0.0, 10.439, 1.579], [-4.176, 6.264, 1.579], [-4.176, 10.439, 1.579], [-4.176, 14.615, 1.579], [0.0, 2.088, 1.579], [0.0, 6.264, 1.579], [-4.176, 4.176, 3.158], [-4.176, 8.351, 3.158], [-4.176, 12.527, 3.158], [0.0, 0.0, 3.158], [0.0, 4.176, 3.158], [0.0, 8.351, 3.158], [-2.088, 12.527, 4.531], [-6.264, 8.351, 4.531], [-6.264, 12.527, 4.531], [2.088, 8.351, 4.531], [-2.088, 4.176, 4.531], [-2.088, 8.351, 4.531], [-2.131, 10.418, 5.844], [-6.215, 6.284, 5.837], [-6.307, 10.471, 5.966], [2.077, 6.252, 5.919], [2.102, 10.449, 5.912], [-2.053, 6.236, 5.987], [-4.109, 14.627, 7.375], [-0.058, 10.395, 7.384], [-4.162, 10.371, 7.474], [-4.206, 6.317, 7.492], [-0.077, 2.289, 7.617], [0.083, 6.113, 7.651], [-0.328, 12.486, 8.846], [-3.96, 12.536, 8.861], [-8.264, 8.365, 8.907], [0.061, 8.368, 9.02], [-4.143, 8.356, 9.172], [-0.745, 2.893, 10.233], [0.534, 5.374, 10.241], [2.228, 8.501, 10.396], [-6.317, 8.5, 10.442], [-2.145, 12.474, 10.473], [-1.973, 8.213, 10.459], [-2.926, 4.067, 10.573], [-5.554, 12.755, 10.568], [0.109, 1.327, 12.475], [-3.339, 6.938, 12.47], [-0.266, 7.038, 12.483], [1.172, 9.872, 12.483], [2.846, 6.868, 12.477], [-5.156, 9.812, 12.49], [-2.002, 9.879, 12.519], [-6.497, 6.868, 12.526], [-3.764, 12.55, 12.561], [-0.558, 12.546, 12.566], [1.397, 4.174, 12.624], [-1.536, 4.208, 12.626], [-3.96, 16.23, 14.172], [-0.367, 8.856, 14.177], [-3.503, 8.832, 14.177], [-4.994, 7.906, 14.182], [1.266, 7.92, 14.19], [-4.875, 6.045, 14.204], [-6.748, 10.652, 14.209], [2.761, 8.816, 14.204], [-3.618, 10.698, 14.206], [-1.753, 6.082, 14.212], [-0.456, 10.706, 14.214], [-6.629, 8.805, 14.213], [-1.871, 7.931, 14.214], [-3.869, 14.382, 14.221], [-1.504, 2.314, 14.23], [1.358, 6.066, 14.238], [-3.235, 5.135, 14.264], [-5.261, 11.604, 14.266], [-2.208, 13.458, 14.266], [-2.113, 11.634, 14.268], [-3.134, 3.271, 14.275], [-5.365, 13.466, 14.275], [-0.023, 3.222, 14.295], [-0.123, 5.158, 14.298], [1.149, 9.758, 16.011], [2.882, 6.985, 16.012], [-3.731, 12.544, 16.029], [-1.986, 9.765, 16.006], [-0.248, 6.998, 16.014], [1.489, 4.192, 16.035], [-5.118, 9.752, 16.007], [-3.377, 6.992, 16.008], [-1.634, 4.198, 16.035], [0.103, 1.393, 16.015], [-6.509, 6.978, 16.006], [-0.588, 12.551, 16.028], [-1.515, 2.337, 17.779], [-3.951, 16.254, 17.773], [-2.211, 13.477, 17.776], [-0.472, 10.691, 17.774], [1.268, 7.908, 17.776], [-5.345, 13.477, 17.779], [-3.604, 10.688, 17.773], [-1.865, 7.912, 17.774], [-0.124, 5.129, 17.782], [-6.736, 10.686, 17.777], [-4.995, 7.906, 17.772], [-3.254, 5.129, 17.779], [2.764, 8.833, 17.778], [-3.847, 14.402, 17.775], [-2.106, 11.616, 17.777], [-0.367, 8.838, 17.775], [1.372, 6.053, 17.78], [-5.24, 11.612, 17.779], [-3.498, 8.835, 17.773], [-1.758, 6.056, 17.778], [-0.02, 3.261, 17.783], [-6.63, 8.83, 17.776], [-4.889, 6.053, 17.774], [-3.149, 3.264, 17.78], [1.145, 9.766, 19.55], [2.887, 6.981, 19.547], [-3.724, 12.548, 19.547], [-1.986, 9.765, 19.548], [-0.247, 6.984, 19.549], [1.495, 4.198, 19.548], [-5.115, 9.763, 19.548], [-3.377, 6.983, 19.549], [-1.638, 4.2, 19.55], [0.104, 1.412, 19.548], [-6.507, 6.98, 19.547], [-0.593, 12.55, 19.549], [-1.516, 2.344, 21.313], [-3.948, 16.257, 21.313], [-2.211, 13.477, 21.317], [-0.474, 10.695, 21.317], [1.268, 7.907, 21.315], [-5.339, 13.476, 21.314], [-3.602, 10.693, 21.317], [-1.865, 7.907, 21.318], [-0.123, 5.127, 21.314], [-6.732, 10.694, 21.313], [-4.993, 7.906, 21.317], [-3.258, 5.128, 21.318], [2.765, 8.834, 21.312], [-3.843, 14.403, 21.313], [-2.106, 11.619, 21.316], [-0.369, 8.833, 21.316], [1.373, 6.054, 21.316], [-5.236, 11.618, 21.314], [-3.497, 8.831, 21.317], [-1.76, 6.055, 21.321], [-0.019, 3.27, 21.315], [-6.628, 8.833, 21.313], [-4.889, 6.052, 21.321], [-3.153, 3.27, 21.317], [1.141, 9.766, 23.066], [2.89, 6.978, 23.076], [-3.72, 12.552, 23.082], [-1.989, 9.76, 23.081], [-0.249, 6.979, 23.088], [1.5, 4.208, 23.073], [-5.108, 9.76, 23.076], [-3.378, 6.98, 23.099], [-1.641, 4.213, 23.078], [0.107, 1.414, 23.061], [-6.502, 6.98, 23.086], [-0.599, 12.558, 23.088]]}, "structure_relaxed_in_r2scan": {"lattice_angstrom": [[4.176, 8.351, 0.0], [-8.351, 8.351, 0.0], [2.734, -3.159, 41.905]], "species": ["B", "B", "B", "B", "B", "B", "B", "B", "B", "B", "B", "B", "B", "B", "B", "B", "B", "B", "B", "B", "B", "B", "B", "B", "Sc", "Sc", "Sc", "Sc", "Sc", "Sc", "Sc", "Sc", "Sc", "Sc", "Sc", "Sc", "As", "As", "As", "As", "As", "As", "Sb", "Ga", "Ga", "Ga", "Ga", "Ga", "Ga", "Sb", "Sb", "Sb", "Sb", "Sb", "Sb", "Ga", "Ga", "Ga", "Ga", "Ga", "Ga", "As", "As", "As", "As", "As", "As", "Ga", "Ga", "Ga", "Ga", "Ga", "Ga", "Sb", "Sb", "Sb", "Sb", "Sb", "Sb", "Ga", "Ga", "Ga", "Ga", "Ga", "Ga", "As", "As", "As", "As", "As", "As", "Ga", "Ga", "Ga", "Ga", "Ga", "Ga", "Sb", "Sb", "Sb", "Sb", "Sb", "Sb", "Ga", "Ga", "Ga", "Ga", "Ga", "Ga", "As", "As", "As", "As", "As", "As", "Ga", "Ga", "Ga", "Ga", "Ga", "Ga", "Sb", "Sb", "Sb", "Sb", "Sb", "Sb", "Ga", "Ga", "Ga", "Ga", "Ga", "Ga", "Ga", "As", "As", "As", "As", "As", "As", "Sc", "Sc", "Sc", "Sc", "Sc", "Sc", "Sc", "Sc", "Sc", "Sc", "Sc", "Sc", "B", "B", "B", "B", "B", "B", "B", "B", "B", "B", "B", "B", "B", "B", "B", "B", "B", "B", "B", "B", "B", "B", "B", "B", "Sc", "Sc", "Sc", "Sc", "Sc", "Sc", "Sc", "Sc", "Sc", "Sc", "Sc", "Sc", "B", "B", "B", "B", "B", "B", "B", "B", "B", "B", "B", "B", "B", "B", "B", "B", "B", "B", "B", "B", "B", "B", "B", "B", "Sc", "Sc", "Sc", "Sc", "Sc", "Sc", "Sc", "Sc", "Sc", "Sc", "Sc", "Sc", "B", "B", "B", "B", "B", "B", "B", "B", "B", "B", "B", "B", "B", "B", "B", "B", "B", "B", "B", "B", "B", "B", "B", "B", "Sc", "Sc", "Sc", "Sc", "Sc", "Sc", "Sc", "Sc", "Sc", "Sc", "Sc", "Sc"], "cartesian_positions_angstrom": [[-4.257, 5.522, -17.126], [0.027, 11.987, -17.117], [-1.109, 5.502, -17.1], [-3.109, 11.985, -17.106], [0.393, 6.417, -17.11], [-0.999, 3.636, -17.102], [-6.229, 11.983, -17.085], [-4.847, 14.771, -17.09], [1.784, 9.209, -17.083], [-2.761, 6.447, -17.064], [-2.863, 8.289, -17.081], [-3.217, 13.858, -17.081], [-5.989, 8.283, -17.073], [-5.883, 6.443, -17.061], [0.29, 8.292, -17.067], [-1.472, 11.058, -17.065], [3.389, 8.294, -17.067], [2.013, 5.481, -17.067], [-2.503, 2.703, -17.067], [0.621, 2.719, -17.054], [-1.359, 9.214, -17.043], [-4.609, 11.066, -17.037], [-7.629, 9.218, -17.019], [-4.486, 9.201, -17.004], [-2.638, 4.566, -15.528], [-1.583, 12.915, -15.52], [-1.201, 7.348, -15.469], [-3.364, 15.706, -15.434], [1.893, 7.304, -15.398], [0.471, 4.58, -15.382], [0.175, 10.164, -15.352], [-6.108, 10.117, -15.324], [-2.965, 10.158, -15.335], [-4.708, 12.908, -15.372], [-0.917, 1.845, -15.319], [-4.362, 7.358, -15.322], [-6.402, 12.029, -13.375], [1.823, 8.821, -13.369], [-2.912, 12.188, -13.301], [-2.325, 8.25, -13.278], [-1.358, 4.057, -13.27], [-6.298, 8.089, -13.176], [-4.208, 4.359, -13.129], [0.043, 6.471, -13.026], [-4.309, 14.565, -12.98], [-4.282, 6.928, -12.305], [-2.294, 10.272, -11.826], [-6.292, 10.189, -11.803], [-2.0, 2.185, -11.743], [-0.074, 10.514, -10.353], [-4.939, 14.603, -10.328], [0.46, 6.301, -10.301], [-4.266, 10.318, -10.147], [0.03, 2.01, -10.163], [-3.266, 6.338, -10.011], [0.023, 8.425, -8.704], [-4.294, 12.539, -8.742], [-4.23, 4.267, -8.755], [0.026, 4.184, -8.685], [-4.255, 16.603, -8.661], [-4.14, 8.271, -8.54], [-2.148, 12.576, -7.372], [-6.301, 8.272, -7.298], [-6.285, 12.507, -7.249], [2.065, 8.37, -7.247], [-2.105, 4.178, -7.326], [-2.029, 8.402, -7.227], [-2.078, 10.504, -5.92], [-6.274, 6.234, -5.906], [-6.276, 10.385, -5.918], [2.081, 6.263, -5.897], [2.097, 10.474, -5.904], [-2.077, 6.265, -5.919], [0.0, 10.439, -4.326], [-4.176, 6.264, -4.326], [-4.176, 10.439, -4.326], [-4.176, 14.615, -4.326], [0.0, 2.088, -4.326], [0.0, 6.264, -4.326], [-4.176, 4.176, -2.748], [-4.176, 8.351, -2.748], [-4.176, 12.527, -2.748], [0.0, 0.0, -2.748], [0.0, 4.176, -2.748], [0.0, 8.351, -2.748], [-2.088, 12.527, -1.374], [-6.264, 8.351, -1.374], [-6.264, 12.527, -1.374], [2.088, 8.351, -1.374], [-2.088, 4.176, -1.374], [-2.088, 8.351, -1.374], [-2.088, 10.439, 0.0], [-6.264, 6.264, 0.0], [-6.264, 10.439, 0.0], [2.088, 6.264, 0.0], [2.088, 10.439, 0.0], [-2.088, 6.264, 0.0], [0.0, 10.439, 1.579], [-4.176, 6.264, 1.579], [-4.176, 10.439, 1.579], [-4.176, 14.615, 1.579], [0.0, 2.088, 1.579], [0.0, 6.264, 1.579], [-4.176, 4.176, 3.158], [-4.176, 8.351, 3.158], [-4.176, 12.527, 3.158], [0.0, 0.0, 3.158], [0.0, 4.176, 3.158], [0.0, 8.351, 3.158], [-2.088, 12.527, 4.531], [-6.264, 8.351, 4.531], [-6.264, 12.527, 4.531], [2.088, 8.351, 4.531], [-2.088, 4.176, 4.531], [-2.088, 8.351, 4.531], [-2.14, 10.417, 5.847], [-6.216, 6.285, 5.839], [-6.311, 10.467, 5.967], [2.064, 6.25, 5.926], [2.112, 10.446, 5.922], [-2.049, 6.238, 5.986], [-4.111, 14.628, 7.376], [-0.063, 10.392, 7.383], [-4.167, 10.374, 7.484], [-4.208, 6.313, 7.494], [-0.072, 2.282, 7.634], [0.074, 6.087, 7.659], [-0.329, 12.481, 8.861], [-3.972, 12.541, 8.878], [-8.283, 8.35, 8.928], [0.051, 8.357, 9.005], [-4.148, 8.352, 9.18], [-0.736, 2.849, 10.274], [0.458, 5.371, 10.279], [2.193, 8.492, 10.4], [-6.322, 8.556, 10.45], [-2.149, 12.462, 10.479], [-1.978, 8.169, 10.468], [-2.902, 4.064, 10.57], [-5.578, 12.802, 10.572], [0.126, 1.357, 12.532], [-3.332, 6.949, 12.518], [-0.27, 7.024, 12.536], [1.186, 9.855, 12.507], [2.858, 6.894, 12.506], [-5.152, 9.801, 12.532], [-1.994, 9.857, 12.524], [-6.495, 6.894, 12.531], [-3.762, 12.547, 12.602], [-0.553, 12.553, 12.602], [1.43, 4.187, 12.666], [-1.56, 4.202, 12.665], [-3.953, 16.238, 14.173], [-0.363, 8.858, 14.172], [-3.494, 8.836, 14.184], [-4.995, 7.906, 14.19], [1.27, 7.918, 14.201], [-4.878, 6.044, 14.196], [-6.735, 10.665, 14.226], [2.768, 8.826, 14.211], [-3.61, 10.703, 14.196], [-1.755, 6.077, 14.222], [-0.47, 10.716, 14.206], [-6.619, 8.809, 14.223], [-1.871, 7.935, 14.224], [-3.847, 14.38, 14.206], [-1.507, 2.328, 14.229], [1.37, 6.062, 14.225], [-3.244, 5.134, 14.275], [-5.246, 11.61, 14.276], [-2.213, 13.464, 14.263], [-2.102, 11.633, 14.267], [-3.131, 3.28, 14.276], [-5.358, 13.465, 14.282], [-0.013, 3.242, 14.294], [-0.124, 5.149, 14.294], [1.144, 9.764, 16.015], [2.889, 6.98, 16.012], [-3.726, 12.546, 16.034], [-1.982, 9.768, 16.006], [-0.242, 6.993, 16.016], [1.496, 4.192, 16.041], [-5.115, 9.753, 16.008], [-3.376, 6.99, 16.007], [-1.634, 4.199, 16.04], [0.102, 1.399, 16.018], [-6.507, 6.976, 16.006], [-0.59, 12.549, 16.033], [-1.515, 2.339, 17.768], [-3.951, 16.259, 17.764], [-2.209, 13.476, 17.78], [-0.472, 10.695, 17.762], [1.269, 7.911, 17.768], [-5.343, 13.476, 17.781], [-3.603, 10.692, 17.763], [-1.866, 7.914, 17.773], [-0.123, 5.13, 17.781], [-6.735, 10.689, 17.769], [-4.997, 7.91, 17.766], [-3.254, 5.128, 17.78], [2.766, 8.832, 17.771], [-3.844, 14.4, 17.762], [-2.106, 11.617, 17.781], [-0.368, 8.835, 17.764], [1.374, 6.053, 17.77], [-5.238, 11.615, 17.78], [-3.496, 8.832, 17.763], [-1.758, 6.055, 17.766], [-0.017, 3.262, 17.779], [-6.626, 8.829, 17.77], [-4.888, 6.05, 17.764], [-3.15, 3.268, 17.78], [1.146, 9.764, 19.532], [2.888, 6.979, 19.534], [-3.723, 12.548, 19.534], [-1.986, 9.762, 19.532], [-0.245, 6.981, 19.535], [1.494, 4.198, 19.536], [-5.116, 9.762, 19.528], [-3.377, 6.98, 19.535], [-1.636, 4.195, 19.537], [0.104, 1.41, 19.533], [-6.506, 6.979, 19.531], [-0.594, 12.549, 19.538], [-1.518, 2.344, 21.293], [-3.951, 16.258, 21.301], [-2.211, 13.48, 21.297], [-0.473, 10.695, 21.296], [1.266, 7.909, 21.302], [-5.341, 13.479, 21.299], [-3.603, 10.692, 21.29], [-1.866, 7.908, 21.301], [-0.123, 5.127, 21.293], [-6.732, 10.693, 21.296], [-4.995, 7.907, 21.299], [-3.257, 5.127, 21.295], [2.765, 8.833, 21.29], [-3.844, 14.402, 21.294], [-2.106, 11.616, 21.301], [-0.368, 8.832, 21.294], [1.373, 6.051, 21.303], [-5.236, 11.614, 21.295], [-3.498, 8.832, 21.293], [-1.759, 6.051, 21.307], [-0.019, 3.268, 21.299], [-6.628, 8.832, 21.292], [-4.888, 6.051, 21.304], [-3.152, 3.268, 21.3], [1.14, 9.766, 23.034], [2.886, 6.979, 23.046], [-3.719, 12.547, 23.044], [-1.992, 9.76, 23.042], [-0.254, 6.98, 23.053], [1.502, 4.198, 23.041], [-5.111, 9.757, 23.037], [-3.376, 6.976, 23.06], [-1.637, 4.204, 23.044], [0.102, 1.412, 23.03], [-6.501, 6.978, 23.055], [-0.594, 12.552, 23.054]]}}], "notes_on_the_results": {"notes": ["in cell 1 the two interfaces together are rich in the semiconductor's anions, as the search could choose among a face's endings and add atoms; a real contact with fewer to draw on could have another barrier", "at electron barriers under 0.19 eV the Fermi level is inside r²SCAN's own conduction band, whose electrons may hold the barrier up", "the search could add or remove atoms at the chemical potentials given, as if from a reservoir, and the interface energy includes what that gained; had the two crystals been their only source, with pure elements left over or the alloy's proportions shifted, the same cells would give 2.43 J/m², or less if those elements reacted in turn", "along (001) this ordered alloy is a stack of pure planes, and the search tried only three of each face's four endings, so which parent compound's layer meets the contact, and a surplus of up to a plane, may come from that limit or from only a slight preference"]}, "run_times": ["structure search with the learned potential PET-MAD, 7 runs (123 to 263 atoms): 738 to 1,627 s each on 16 vCPUs (AMD EPYC, Intel Xeon).", "r²SCAN relaxation in our DFT code (260 atoms): 204 s on 60 vCPUs (AMD EPYC).", "r²SCAN single point in our DFT code (260 atoms): 741 s on 60 vCPUs (Intel Xeon)."]}